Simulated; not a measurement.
{"formula": "ScNbO4", "space_group": "P2/c", "property": "point defect", "of": {"defect": "Sc on Nb's site"}, "method": {"name": "r²SCAN supercell at one k-point, searched from several starting structures in PBEsol, relaxed in VASP, given its energies by single points in our DFT code, corrected for its size, and set against HSE06's band edges, with VASP's changes of energy in a larger supercell of 240 atoms", "program": "VASP 6.6.1 for the supercells' structures, with our DFT code for their energies, our DFT code for the band edges and the permittivity, and pydefect 0.10.1 for the correction", "known_error": "This sort of defect wasn't checked systematically, but donors' levels deeper than 0.1 eV were 0.4 eV from measured ones on average, and anion vacancies' 0.6 eV, and localised holes were up to 0.8 eV too deep; formation energies were 0.5 eV off for Schottky and Frenkel pairs, nearly all in halides, and a like calculation of neutral oxygen vacancies was 0.8 eV off; those tests had no larger supercell. All those tests but the oxygen vacancies' had VASP's energies for the supercells, and not our DFT code's. The cells weren't relaxed again in our DFT code, which would usually change the energies only slightly. A capture's relaxation and emission peak are more sensitive to that."}, "notes": ["Charges from +4 to −2 were calculated, in a supercell of 96 atoms whose images lie 11.2 Å apart. There, at one mean-value k-point, away from Γ, VASP relaxed 53 defect structures with PBEsol, and then, with r²SCAN, the best at each charge that the defect held. A relaxation stops, often at its first step in the second functional, once it is predicted to gain under 4 meV more in the first or 8 meV in the second, and that gain is counted. One that runs out of steps may have up to 50 meV left. The size correction (after Kumagai and Oba) uses a static permittivity of 19 to 32 by axis.", "Where Sc has a partly filled d or f shell, its levels are less sure, since r²SCAN misplaces such a shell.", "The remaining notes are on the crystal's structure and ground state.", "In a wide-gap oxide of Ti, V, Nb, Ta, Mo or W, the gap in r²SCAN is typically 0 to 15% below the measured edge of absorption, by our tests."], "caution": "Some of these results are doubtful; see the notes after them.", "values": {"host_band_gap_eV": 5.13, "stable_charges": [3, 2, -1, -2], "further_charges_may_be_stable": true, "transition_levels": [{"charges": "+3/+2", "above_valence_band_eV": 0.65, "below_conduction_band_eV": 4.48}, {"charges": "+2/-1", "above_valence_band_eV": 1.05, "below_conduction_band_eV": 4.08}, {"charges": "-1/-2", "above_valence_band_eV": 1.39, "below_conduction_band_eV": 3.73, "kind": "hole localised at the defect"}], "formation_energy_with_fermi_level_at_valence_band_top_eV": {"+3": 0.98, "+2": 1.63, "0": null, "-1": 4.77, "-2": 6.16}, "formation_energy_with_fermi_level_in_mid_gap_eV": 1.04, "growth_for_these_energies": {"favours_the_defect": "most", "chemical_potentials_from_elements_at_0_K_eV": {"Sc": -7.99, "Nb": -7.77}, "in_equilibrium_with": ["O₂ gas at 1000 K and 1 bar", "solid Sc₂O₃ from the Materials Project"]}, "opposite_growth": {"chemical_potentials_from_elements_at_0_K_eV": {"Sc": -4.33, "Nb": -0.93}, "in_equilibrium_with": ["solid NbO₂ from the Materials Project"], "adds_to_formation_energy_eV": 3.18}, "unpaired_electrons": {"+3": 1, "+2": 0, "-1": 1, "-2": 0}, "capture_of_a_carrier": {"charge_before": -1, "captures": "electron", "zero_phonon_line_eV": 3.73, "relaxation_energy_eV": 1.12, "mean_phonon_energy_meV": 57, "huang_rhys_factor": 19.7, "classical_barrier_to_nonradiative_capture_eV": 1.51, "emission_peak_if_radiative_eV": 2.61, "emission_width_at_300_K_eV": 0.67}}, "structure": {"cell": {"a": 4.821, "b": 5.689, "c": 5.093, "beta": 91.08}, "sites": [["Sc", "2e", 0, 0.1824, 0.25], ["Nb", "2f", 0.5, 0.6838, 0.25], ["O", "4g", 0.236, 0.1144, 0.5928], ["O", "4g", 0.2815, 0.3937, 0.0621]], "relaxed_in": "r²SCAN", "starting_structure": "a calculated one from the Materials Project"}, "ground_state": {"method": "r²SCAN", "program": "our DFT code", "energy_above_hull_meV_per_atom": 0, "magnetic_order": "none"}, "notes_on_the_results": {"notes": ["Aligned by the mean electrostatic potential, HSE06's valence-band top lies 0.71 eV below r²SCAN's, and its conduction-band bottom 0.47 eV above r²SCAN's, whose gap is 3.95 eV with the supercell's settings. Unless it is said below, a deep level stays put while those edges move, so its depth changes by that edge's shift.", "The formation energies and levels are from single points in our DFT code with r²SCAN, at the same k-point, on the structures that VASP relaxed: the perfect cell's and the defect's at charges of +4, +3, +2, +1, 0, −1 and −2, and also as the trapped hole distorts it. The elements' energies are our DFT code's too, as the chemical potentials are. The structures, the spins, the orbitals that decide which states count, the changes in the larger supercell and the relaxation that follows a capture are VASP's. So are r²SCAN's own gap and band edges above, and the energy by which the perfect crystal traps a carrier, which therefore compares only roughly with the energies here.", "With r²SCAN, VASP also relaxed the states that are stable or nearly so in a larger supercell, of 240 atoms whose images lie 15.4 Å apart, and corrected them likewise. That changed their energies by +0.07 eV at +3, +0.03 eV at +2, −0.05 eV at 0, 0.00 eV at −1, +0.01 eV at −1 with the hole trapped and +0.02 eV at −2. The results include those changes, while the structures, the relaxation that follows a capture and any other state's energy are the first cell's. Counting from the valence-band top, the first cell alone gave (+3/+2) at 0.68 eV; (+2/−1) unsettled at 1.06 eV; (−1/−2) at 1.38 eV.", "The level (+2/−1) is where those two charges cross, but the charge +1 may be stable between them, since its electron might trap itself in so polar a crystal, and no distortion that would trap it was calculated. At the level (−1/−2) the hole is localised on a single O (one with 3 Sc neighbours). Its energy is taken from the orbital that it empties, in the distorted cell with that orbital filled, since r²SCAN would spread it out, and moves with the valence-band top from r²SCAN to HSE06.", "At a charge of −2, it has 6 O at 2.00 to 2.21 Å, where Nb had 6 O at 1.88 to 2.17 Å. At a charge of +2, it has 6 O at 1.97 to 2.24 Å, where Nb had 6 O at 1.88 to 2.17 Å, and lies 0.4 Å off the site, and one O atom has moved 1.7 Å off its site, and two O have formed a bond of 1.46 Å. At a charge of +3, with one unpaired electron and 59% of the atoms' spin on one O, it has 6 O at 1.97 to 2.24 Å, where Nb had 6 O at 1.88 to 2.17 Å, and lies 0.4 Å off the site, and one O atom has moved 1.7 Å off its site, and two O have formed a bond of 1.45 Å. At a charge of −1 the defect has the localised hole. 76% of its orbital is on one O. The O's 3 bonds to Sc, of 1.98 to 2.03 Å, lengthen by between 0.13 and 0.16 Å.", "At a charge of 0 it or the atoms near it can rearrange, but the best such structure that was found didn't come out stable: it has 6 O at 1.93 to 2.33 Å, where Nb had 6 O at 1.88 to 2.17 Å, and lies 0.3 Å off the site, and one O atom has moved 1.1 Å off its site, and two O have formed a bond of 1.49 Å.", "At a charge of −1 the defect can capture an electron from the conduction-band bottom, which frees 3.73 eV. The atoms then move, by 2.0 amu^½ Å in mass-weighted distance, and give 1.12 eV to phonons, so the emission peaks at 2.61 eV. Of that relaxation, 0.31 eV is the correction for the cell's size, mostly for the ions' polarisation beyond it. The motion and its forces are only those within the cell. By the forces that set off that motion, the phonons' mean energy is 57 meV, and so the Huang–Rhys factor is 20. That makes the band 0.60 eV wide at half its height in the cold, and 0.67 eV at 300 K. The two states' parabolas cross 1.5 eV up, which is the classical barrier to capture without light. Any error in HSE06's gap passes into these energies. Stiff modes rule the phonons' mean energy, so the Huang–Rhys factor is a lower bound. The electron is taken from its band's edge, though by this method it first traps itself in this crystal, by 0.40 eV, which would lower the zero-phonon line by as much. In our tests in GaN, this method's emission peaks were 0.15 to 0.9 eV too low.", "A state at a charge of +1 isn't counted, since this method can't put a further, loosely held hole on the same footing as the trapped first one.", "By this method a hole also traps itself in the perfect crystal, by 0.57 eV, so no more than the rest of its depth binds it to the defect.", "O₂ is taken as no richer than at 1000 K and 1 bar, and all else is at 0 K. With the Fermi level near enough to the conduction-band bottom its energy is below zero, so it would form until it had pushed the Fermi level back.", "The level (+3/+2) lies inside r²SCAN's own valence band, and would leave the gap if it moved with that edge to HSE06's. By this method, the last hole at a charge of +3 is bound hardly more deeply, if at all, than one that traps itself in the perfect crystal, which gains 0.57 eV with its self-interaction avoided. So it may belong or pass to the host, and that charge may not be stable. This Sc has no valence electron left to give once the defect's charge is −2, so at +2 the further holes are on the host's atoms. Only the nearest neighbours are listed, so longer bonds may be left out. In such a compound of Nb, HSE06's gap may be too wide as well as too narrow, and the levels' depths err with it. The edges' error also passes into the formation energies of charged states, and of those with a shallow or localised carrier.", "With two or more holes, this defect may have a lower structure than the search found, since two O atoms can then bond, and not every pair was tried. So the values that this is likeliest to change aren't given, and the others are for the structures that were found."]}, "run_times": {"this_property": ["Our DFT code, r²SCAN single point, 10 runs: from 7 s (12 atoms, 72 k-points) to 2.7 min (96 atoms, 1 k-point, spin-polarised, charged cell) on 4 vCPUs, summing to 15 min.", "Our DFT code, HSE06 single point with band energies (12 atoms, 40 k-points, bands at 12 k-points): 70 s on 16 vCPUs (AMD EPYC).", "Our DFT code, r²SCAN single point with band energies, 2 runs (12 atoms, 144 k-points): 11 s (bands at 4 k-points) and 25 s (bands at 18 k-points) on 4 vCPUs.", "Our DFT code, r²SCAN DFPT Γ-point phonons, permittivity and Born charges with their ground state (12 atoms, 72 k-points, further k-points of its own for the field's response): 17 s on 16 vCPUs (AMD EPYC).", "pydefect, finite-size charge corrections, 61 runs: 2 to 3 s each on 4 vCPUs, summing to 2.3 min.", "Its runs, timed or not, include those on the perfect crystal, and any on an element, but not those behind its hull of competing phases."]}}